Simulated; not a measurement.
{"formula": "K3MgIn3Cl8", "space_group": "R-3m", "property": "Bader charges", "method": {"name": "r²SCAN+rVV10, with Bader's analysis of the density", "program": "our DFT code", "known_error": "In our tests on over 100 crystals, our DFT code's and VASP's mean charges of an element differed by 0.01 e in the median, and by about 0.3 e at most, in perchlorates, where our DFT code's match a calculation with all the electrons."}, "notes": ["A Bader charge is not an oxidation state: in a salt it's usually smaller, and in an alloy it also counts how the atoms share the space.", "Our own script averages the atoms' charges, and gives any maximum of the density on a bond between two like atoms of a non-metal or metalloid to those atoms.", "The remaining notes are on the crystal's structure and ground state.", "The gap of a halide in r²SCAN+rVV10 is typically 25 to 35% too narrow, by our tests."], "structure": {"cell": {"a": 8.681, "c": 21.872}, "sites": [["K", "9d", 0.5, 0, 0.5], ["Mg", "3b", 0, 0, 0.5], ["In", "9e", 0.5, 0, 0], ["Cl", "6c", 0, 0, 0.2464], ["Cl", "18h", 0.1383, 0.8617, 0.5671]], "relaxed_in": "r²SCAN+rVV10", "starting_structure": "a calculated one from the Alexandria database"}, "values": {"mean_charges_e": {"K": 0.85, "Mg": 1.74, "In": 0.78, "Cl": -0.83}, "mean_basin_volumes_Å3": {"K": 21.0, "Mg": 5.7, "In": 31.6, "Cl": 33.9}}, "ground_state": {"method": "r²SCAN+rVV10", "program": "our DFT code", "energy_above_hull_meV_per_atom": 86, "magnetic_order": "none"}, "notes_on_the_results": {"notes": ["The basins leave out 9% of the cell, where the density is under 0.001 electrons per bohr³."]}, "run_times": {"this_property": ["Our DFT code, r²SCAN+rVV10 single point with Bader charges (15 atoms, 108 k-points): 22 s on 4 vCPUs (AMD EPYC)."]}}